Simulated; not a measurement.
{"formula": "Sc2Pt6B", "space_group": "R-3m", "property": "relaxed structure and formation energy", "method": {"name": "r²SCAN", "program": "our DFT code", "known_error": "On alloys and other crystals with few anions or none in our tests, it missed measured formation enthalpies by 0.05 eV per atom and volumes by 1.5% on average. Its competing phases and elements may have used one too. Put on one zero, their energies agreed within 0.13 meV per atom in nine of ten, but about one magnetic run in fifty ended in another state."}, "notes": ["The values with spin–orbit coupling rest on a further run, with no atom moved. All the others leave it out. In our tests on six compounds, our DFT code and VASP differed by 0.01 eV per atom on average in the coupling's effect on the formation energy.", "The hull is built from a list of measured and predicted phases of these elements, in the same method. Most of those were relaxed by a learned potential and then loosely by DFT, which in a few left the potential's cell as it was.", "In our tests the cohesive energies of 22 transition metals missed by 0.4 eV per atom on average, and a compound carries its elements' errors in proportion.", "The states at the Fermi level are averaged over about 0.1 eV.", "The formation energy is relative to hcp Sc (ferromagnetic in r²SCAN, unlike the real metal; the moments lower that metal by about 40 meV per Sc atom), fcc Pt and α-rhombohedral B."], "values": {"formation_energy_eV_per_atom": -1.019, "energy_above_hull_meV_per_atom": 34, "cohesive_energy_eV_per_atom": 6.39, "band_gap_eV": 0.0, "states_at_fermi_level_per_eV_per_atom": 0.33, "unenhanced_sommerfeld_coefficient_mJ_per_K2_per_mol_of_atoms": 0.78, "density_g_per_cm3": 15.4, "volume_Å3_per_atom": 15.23, "magnetic_order": "none", "formation_energy_with_spin_orbit_eV_per_atom": -0.981, "band_gap_with_spin_orbit_eV": 0.0, "states_at_fermi_level_with_spin_orbit_per_eV_per_atom": 0.35, "dimensions_of_bonding": 3, "is_polar": false, "nearest_neighbours_Å": {"Pt–B": 2.11, "Sc–Pt": 2.84}, "neighbours": {"Sc": "12 Pt (6 at 2.84, 3 at 2.95 and 3 at 2.96 Å) [cuboctahedron]", "Pt": "1 B at 2.11 Å, 6 Pt (2 at 2.79, 2 at 2.82 and 2 at 2.88 Å) and 4 Sc (2 at 2.84, 1 at 2.95 and 1 at 2.96 Å)", "B": "6 Pt at 2.11 Å [BPt₆ octahedron, angles 86 to 94°]"}, "lowest_mixture_of_other_formulas": [{"formula": "Sc4Pt12B", "space_group": "Im-3m", "share_of_atoms": 0.944, "formation_energy_eV_per_atom": -1.115, "structure_is_from": "our own calculations"}, {"formula": "B", "share_of_atoms": 0.056}], "energy_above_that_mixture_meV_per_atom": 34}, "structure": {"cell": {"a": 5.669, "c": 14.771}, "sites": [["Sc", "6c", 0, 0, 0.2541], ["Pt", "18h", 0.1641, 0.8359, 0.5784], ["B", "3a", 0, 0, 0]], "relaxed_in": "r²SCAN", "before_relaxation": {"source": "a calculated one from the Alexandria database", "space_group": "R-3m", "cell": {"a": 5.715, "c": 14.871}, "sites": [["Sc", "6c", 0, 0, 0.2543], ["Pt", "18h", 0.1641, 0.8359, 0.5784], ["B", "3a", 0, 0, 0]]}}, "notes_on_the_results": {"notes": ["DFT reaches this structure both by itself and after a learned potential has taken the relaxation's first steps. No distortion of lower symmetry was looked for, except any that an order of spins or orbitals brings, so the crystal may be unstable against one.", "No other structure of this formula was found to lie lower.", "No lower state came from starting with parallel spins."]}, "run_times": {"relaxation_and_ground_state": ["The learned potential PET-MAD, first guess at the structure, which DFT may not use (9 atoms): 14 s on 4 vCPUs (Intel Xeon).", "Our DFT code, r²SCAN single point, 6 runs (9 atoms): from 8 s (4×4×4 k-mesh, spin-polarised) to 16 s (9×9×9 k-mesh) on 4 vCPUs (AMD EPYC), summing to 63 s.", "Our DFT code, r²SCAN relaxation (9 atoms, 7×7×7 k-mesh, 9 steps): 13 s on 16 vCPUs (AMD EPYC).", "Our DFT code, r²SCAN relaxation (9 atoms, 5×5×5 k-mesh, 4 steps): 15 s on 4 vCPUs (AMD EPYC).", "Our DFT code, r²SCAN single point with band energies (9 atoms, 7×7×7 k-mesh, bands at 189 k-points): 12 s on 16 vCPUs (AMD EPYC).", "Our DFT code, r²SCAN single point with density of states (9 atoms, 5×5×5 k-mesh, 10×10×10 k-mesh for the density of states): 15 s on 4 vCPUs (AMD EPYC).", "Our DFT code, r²SCAN+SOC single point with density of states (9 atoms, 5×5×5 k-mesh, 10×10×10 k-mesh for the density of states): 23 s on 16 vCPUs (AMD EPYC).", "Together these used 20 vCPU-minutes."]}}